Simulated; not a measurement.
{"formula": "Bi2S3", "space_group": "Pnma", "property": "the elastic constants, and the bulk, shear and Young's moduli", "method": {"name": "small strains, starting from the crystal as relaxed in vdW-DF3-opt2", "program": "VASP 6.6.1", "run_in": "vdW-DF3-opt2", "as_run": ["VASP strained the relaxed crystal, in vdW-DF3-opt2."], "by_quantity": ["bulk modulus: vdW-DF3-opt2, Hill's mean"], "in_general": "The cell is strained slightly along each independent direction, its atoms are relaxed, and the elastic constants are read from the stresses, in the ground state's own method and magnetic order. The moduli are Hill's means for a dense polycrystal at 0 K. They say how a perfect crystal gives at first, and nothing of when it yields or breaks. Our DFT code, VASP or ABINIT gives the forces and stresses, and our own scripts fit the constants to them. Outside our DFT code they also relax the atoms, and they correct VASP's stress for its cutoff."}, "notes": ["VASP strained the relaxed crystal, in vdW-DF3-opt2."], "values": {"bulk_modulus_in_GPa": 39, "shear_modulus_in_GPa": 20, "Young's_modulus_in_GPa": 52}, "structure": {"cell": {"a": 11.253, "b": 4, "c": 11.042}, "sites": [["Bi", "4c", 0.007, 0.25, 0.1744], ["Bi", "4c", 0.3354, 0.25, 0.9674], ["S", "4c", 0.0503, 0.25, 0.6296], ["S", "4c", 0.2172, 0.25, 0.3046], ["S", "4c", 0.3776, 0.25, 0.5574]], "relaxed_in": "vdW-DF3-opt2", "starting_structure": "a measured one from the Crystallography Open Database"}, "notes_on_the_results": {"notes": ["Elastic constants in GPa (atoms relaxed under strains of about 1%, x along a and y in the plane of a and b): C₁₁ = 50.0, C₁₂ = 25.4, C₁₃ = 21.7, C₂₂ = 89.4, C₂₃ = 29.3, C₃₃ = 69.1, C₄₄ = 33.0, C₅₅ = 23.3, C₆₆ = 10.0.", "A polycrystal, by Hill's mean: bulk modulus 38.7 GPa, shear modulus 20.3 GPa, Young's modulus 51.9 GPa, Poisson's ratio 0.28."]}, "run_times": {"this_calculation": ["The learned potential PET-OMat, finite-difference Hessian to precondition DFT's relaxation, 7 runs (20 atoms): 10 to 15 s each on 4 vCPUs (AMD EPYC), summing to 91 s.", "VASP, vdW-DF3-opt2 relaxation in a fixed cell for the elastic constants, 7 runs (20 atoms, 40 k-points): from 3.2 min (2 steps) to 6.5 min (3 steps) on 32 vCPUs, summing to 38 min.", "Together these used 20 vCPU-hours."]}}